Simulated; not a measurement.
{"formula": "TlNiMo2O8", "space_group": "P-3m1", "property": "Bader charges", "method": {"name": "r²SCAN+U (U = 2.4 eV on Ni and 2.7 eV on Mo), with Bader's analysis of the density", "program": "our DFT code", "known_error": "In our tests on over 100 crystals, our DFT code's and VASP's mean charges of an element differed by 0.01 e in the median, and by about 0.3 e at most, in perchlorates, where our DFT code's match a calculation with all the electrons."}, "notes": ["Sites are numbered by element in the order of the structure's list, and are given only where an element's atoms differ by 0.05 e or more.", "A Bader charge is not an oxidation state: in a salt it's usually smaller, and in an alloy it also counts how the atoms share the space.", "Our own script averages the atoms' charges, and gives any maximum of the density on a bond between two like atoms of a non-metal or metalloid to those atoms.", "The values leave out spin–orbit coupling.", "The remaining notes are on the crystal's structure and ground state.", "In our tests on oxides of divalent Mn or Ni, the gap in r²SCAN with a U was mostly too narrow, by up to 1.8 eV.", "r²SCAN+U can choose the wrong magnetic order, or give one to a crystal that really has none."], "caution": "The crystal's structure or ground state is in some doubt; see the notes after the results.", "structure": {"cell": {"a": 5.747, "c": 6.454}, "sites": [["Tl", "1a", 0, 0, 0], ["Ni", "1b", 0, 0, 0.5], ["Mo", "2d", "1/3", "2/3", 0.2256], ["O", "2d", "1/3", "2/3", 0.9592], ["O", "6i", 0.1617, 0.8383, 0.3074]], "relaxed_in": "r²SCAN+U (U = 2.4 eV on Ni and 2.7 eV on Mo)", "starting_structure": "a calculated one from the Open Quantum Materials Database"}, "values": {"mean_charges_e": {"Tl": 1.23, "Ni": 1.48, "Mo": 2.75, "O": -1.03}, "charges_of_unlike_sites_e": {"O1": -0.95, "O2": -1.05}, "mean_basin_volumes_Å3": {"Tl": 20.6, "Ni": 8.6, "Mo": 11.1, "O": 16.2}}, "ground_state": {"method": "r²SCAN+U", "program": "our DFT code", "energy_above_hull_meV_per_atom": 94, "magnetic_order": "antiferromagnetic"}, "notes_on_the_results": {"notes": ["The remaining notes are on the crystal's structure and ground state.", "In its magnetic order, a distortion strains the crystal by up to 0.3% and shifts atoms by up to 0.05 Å, which is averaged out in the structure that is given."]}, "run_times": {"this_property": ["Our DFT code, r²SCAN+U single point with Bader charges (24 atoms, 400 k-points, spin-polarised): 4.8 min on 16 vCPUs (Intel Xeon)."]}}